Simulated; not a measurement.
{"formula": "LuIn2Sn", "space_group": "P4/mmm", "property": "Mössbauer parameters", "of": {"nucleus": "119Sn"}, "method": {"name": "r²SCAN", "program": "dft", "known_error": "In our tests its isomer shifts missed 27 measured ones by 0.12 mm/s on average, and its splittings were typically a quarter off, and too large for tin(II)."}, "notes": ["The parameters are for atoms at rest. Velocities are for the γ ray of 23.87 keV. The splitting has the sign of eQVzz, for the excited level's tabulated quadrupole moment Q of −132 mb (Stone, IAEA, INDC(NDS)-0833, 2021).", "The isomer shift is against CaSnO₃ or SnO₂, from the density at the nucleus by a straight line that is fitted to the measured shifts of 27 sites. How well it ranks similar crystals hasn't been tested.", "Spin–orbit coupling is left out, which can move the gradients at and beside Lu, In and Sn. In our tests it moved some heavy elements' by next to nothing, and Bi's in Bi₂Se₃ by over half.", "The remaining notes are on the crystal's structure and ground state.", "r²SCAN puts grey tin, the reference for Sn, about 0.1 eV per atom too far below white tin, the metal (against the real difference in Mehl et al., arXiv:2010.07168). So a metal's formation energy can be about 0.1 eV too high for each Sn atom, as our fit to measured intermetallics also finds, with a wide scatter. That changes its energy above the hull only where elemental Sn is a competing phase."], "structure": {"cell": {"a": 4.491, "c": 4.807}, "sites": [["Lu", "1a", 0, 0, 0], ["In", "2e", 0, 0.5, 0.5], ["Sn", "1c", 0.5, 0.5, 0]], "relaxed_in": "r²SCAN", "starting_structure": "a calculated one, made by putting other elements into a structure from the Materials Project or the Crystallography Open Database and relaxing it with the learned potential PET-OMat"}, "values": {"sites": {"Sn": {"isomer_shift_mm_per_s": 2.35, "quadrupole_splitting_mm_per_s": -1.75, "Vzz_1e21_V_per_m2": 21.1, "asymmetry": 0, "Vzz_axis": "along c"}}}, "ground_state": {"method": "r²SCAN", "program": "dft", "energy_above_hull_meV_per_atom": 26, "magnetic_order": "none"}, "notes_on_the_results": {"notes": ["By Löwdin's projections, Sn's valence shell holds 1.39 s and 2.58 p electrons, of which the p orbital along the axis of Vzz holds 0.69 electrons, and the two across it 0.94 each on average. These counts move charge from anions to cations, so they compare only between sites with like neighbours, and to about 0.03 electron. In our tests such counts followed large changes of a gradient, but not always those of about 10%. In a few test crystals an s electron was worth about +3.6 mm/s of shift, and a p electron −0.4."]}, "run_times": {"this_property": ["r²SCAN single point with electric field gradients (4 atoms, 10,368 k-points): 31 s on 16 vCPUs (Intel Xeon).", "r²SCAN single point with electric field gradients (4 atoms, 3,888 k-points): 63 s on 4 vCPUs (Intel Xeon).", "r²SCAN single point (4 atoms, 2,178 k-points): 53 s on 4 vCPUs (Intel Xeon).", "Together these used 16 vCPU-minutes."]}}